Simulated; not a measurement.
{"formula": "Sr8Co8O23", "space_group": "I4mm", "property": "vacancy", "of": {"defect": "Co vacancy", "site": ["Co", "4b", 0, 0.5, 0.2484], "charge": 0}, "method": {"name": "r²SCAN+U (U = 2.3 eV on Co) supercell, relaxed in a fixed cell", "program": "dft"}, "notes": ["It is in a ferrimagnetic supercell of 78 atoms that repeats every 8.6 Å.", "No start put an electron or a hole on a chosen atom, so a lower state in which one is trapped may have been missed.", "With a U, the energy of elemental Co has a shift that is fitted to measured formation enthalpies.", "In the compound the chemical potential of Co is at most its element's, and wherever it is lower, the vacancy costs less by as much.", "An element's sites are numbered in the order in which the structure lists them.", "The remaining notes are on the crystal's structure and ground state.", "r²SCAN+U can choose the wrong magnetic order, or give one to a crystal that really has none.", "With a U, an order of the d orbitals can distort a crystal far more than it really does."], "caution": "The crystal's structure or ground state is in some doubt; see the notes after the results.", "structure": {"cell": {"a": 10.833, "c": 7.705}, "sites": [["Sr", "8d", 0.2513, 0, 0], ["Sr", "8d", 0.2586, 0, 0.4979], ["Co", "2a", 0, 0, 0.2478], ["Co", "2a", 0, 0, 0.7573], ["Co", "4b", 0, 0.5, 0.2484], ["Co", "8c", 0.2489, 0.2489, 0.2492], ["O", "2a", 0, 0, 0.9975], ["O", "4b", 0, 0.5, 0.4983], ["O", "8c", 0.1155, 0.1155, 0.7129], ["O", "8c", 0.1185, 0.1185, 0.2791], ["O", "8c", 0.2348, 0.2348, 0.9979], ["O", "16e", 0.1287, 0.3695, 0.7484]], "relaxed_in": "r²SCAN+U (U = 2.3 eV on Co)", "starting_structure": "a calculated one from the Materials Project"}, "values": {"formation_energy_with_its_atom_put_in_its_element_eV": 4.51, "the_same_with_no_atom_moved_eV": 5.93, "element_as": "Co's fitted energy", "change_of_net_moment_muB": -3.5}, "ground_state": {"method": "r²SCAN+U", "program": "dft", "energy_above_hull_meV_per_atom": 62, "magnetic_order": "ferrimagnetic"}, "notes_on_the_results": {"notes": ["Of the sites that DFT relaxed, the cheapest is Co3.", "Relaxing moves the nearest atoms: 6 O by 0.17 Å outwards on average.", "A learned potential (PET-OMat) finds the crystal itself ready to distort, which may be its own error, so DFT started from the undistorted crystal. Other minima weren't looked for, and one may be lower. Also relaxed: another Co3, 0.05 eV higher (its largest move is O's 0.20 Å); Co4, 0.15 eV higher (its largest move is O's 0.31 Å); Co2, 0.69 eV higher (its largest move is O's 0.30 Å); Co1, 0.74 eV higher.", "The remaining notes are on the crystal's structure and ground state.", "The crystal's structure is within 0.1 Å of space group I4/mmm.", "The crystal's relaxation began in space group I4/mmm with 39 atoms in the primitive cell, and didn't keep that symmetry.", "One compound that might be among its lowest competing phases, Sr₅Co₄O₁₂ (from the Materials Project, space group P-3c1, with 126 atoms in its primitive cell), went uncalculated, so the energy above the hull may be too low.", "The crystal comes out as a metal with its U, which suits insulators: a U favours moments, and an order of charges or orbitals that would open a gap can be missed."]}, "run_times": {"this_property": ["The learned potential PET-OMat, relaxations of a supercell with a vacancy (77 atoms, 5 defect positions): 1.7 min on 16 vCPUs (AMD EPYC).", "r²SCAN+U relaxation in a fixed cell, 6 runs (16 k-points, spin-polarised): from 24 min (77 atoms, 9 steps) to 2.6 h (77 atoms, 13 steps) on 16 vCPUs, summing to 5.8 h.", "r²SCAN+U single point, 2 runs (39 atoms, spin-polarised): 86 s (32 k-points) and 8.7 min (360 k-points) on 16 vCPUs (Intel Xeon).", "r²SCAN+U single point, 4 runs (77 atoms, spin-polarised): from 23 min (16 k-points) to 2.2 h (180 k-points) on 32 vCPUs, summing to 4.1 h.", "r²SCAN+U single point, with its SCF unconverged (77 atoms, 180 k-points, spin-polarised): 3.6 h on 32 vCPUs (Intel Xeon).", "r²SCAN+U single point, out of memory (77 atoms, 180 k-points, spin-polarised): 13 s on 32 vCPUs (AMD EPYC).", "Together these used 345 vCPU-hours.", "Its runs, timed or not, include those on the perfect crystal, but not any shared ones behind its element's energy."]}}